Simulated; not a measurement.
{"material": "Rh(001) on ZrN(001) (rock salt structure)", "family": "metal films on conducting carbides and nitrides", "design": {"metal": "Rh(001)", "substrate": "ZrN(001)"}, "interface": "Rh(001) on ZrN(001) (rock salt structure)", "metal_structure": "fcc", "model": "A clean film on a clean face, at 0 K. It is strained to a common cell with at least six of its atoms to a layer, and never to a smaller one or a multiple of that, even where the two lattices match, so it usually meets the face at many different sites. The work of adhesion is the work to part them, or twice the metal's surface energy if that is less. The contact angle follows from it by the Young–Dupré equation.", "method": "r²SCAN+rVV10 with PAW at 450 eV, in the DFT code. The learned potential PET-MAD searched for the face's reconstruction and the film's placing, and DFT relaxed the lowest that it found, with the ceramic's lower half held and the film's outer layers rigid. There is no dipole correction. Each material's crystal and surface energy, and an insulator's band edges, were calculated once beforehand, and aren't among this design's timed runs.", "check_against_measurements": {"summary": "The work of adhesion was compared with published wetting, mostly read at second hand (Samsonov 1980, Xiao 1996, Nicholas 1998, Frage 2002, and others). Nearly all is of liquid drops, whose works were divided by 0.78, the median ratio of the liquids' measured tensions to the calculated surface energies. Only six pairs on these crystals were scored, too few for a verdict. Changes between Ag, Cu, Co and Ni on TiN were 0.89 J/m² off, against 1.68 for predicting none. The one change of substrate was 2.7 J/m² off, against a single doubtful angle for Co on ZrN, so the least change is supported only for a change of metal. On TiN and TiC, Ag, Cu, Co and Sn came out 0.5 to 1.2 J/m² too high. Pairs that reacted in the laboratory or were disputed were left out, though some are allowed here, such as Co on TiC. The angle was not scored, and the height is unchecked. Those six are all on the rock salt structure. Two that were found later, Cu on Mo₂C and Ag on Ti₂SnC, were missed by 0.1 and 0.2 J/m². The second was calculated to wet fully, so its value is just twice silver's surface energy. The other structures are unchecked, as are films of Sb, Bi and compounds.", "properties": {"work of adhesion": {"bar": "missed, with an error in a change of 1.30 J/m² where at most 0.45 was allowed, on 4 independent changes where 8 were needed", "least_change_taken_as_resolved": "1.5 J/m²"}}}, "work_of_adhesion_J_per_m2": 3.96, "work_to_part_J_per_m2": 3.96, "work_to_part_before_sides_relax_J_per_m2": 5.46, "work_to_part_by_PET_MAD_J_per_m2": 2.72, "given_back_as_sides_relax_J_per_m2": {"film": 0.4, "ceramic": 1.1}, "contact_angle_degrees": 73, "metal_surface_energy_J_per_m2": 3.08, "ceramic_surface_energy_mean_of_both_faces_J_per_m2": 1.92, "first_layer_above_highest_ceramic_atom_angstrom": 2.2, "first_layer_to_nearest_ceramic_atom": {"Rh–Zr": {"least_angstrom": 2.49, "mean_angstrom": 2.63, "film_atoms": 13, "film_atoms_near_the_least": 13, "near_means_within_angstrom": 0.35}, "Rh–N": {"least_angstrom": 2.23, "mean_angstrom": 2.88, "film_atoms": 13, "film_atoms_near_the_least": 4, "near_means_within_angstrom": 0.35}}, "in_the_top_angstrom_of_a_cell_of_the_bare_face": "1 N and 1 Zr", "area_angstrom2": 94.3, "film_principal_strains": [0.0053, 0.0053], "angle_as_laid_between_film_shortest_in_plane_bond_and_face_shortest_repeat_degrees": 33.7, "k_mesh": [3, 3, 1], "structure_relaxed_by_PET_MAD": {"cell_angstrom": [[9.71, 0.0, 0.0], [0.0, 9.71, 0.0], [0.0, 0.0, 26.093]], "elements": ["Zr", "Zr", "Zr", "Zr", "Zr", "Zr", "Zr", "Zr", "Zr", "N", "N", "N", "N", "N", "N", "N", "N", "N", "Zr", "Zr", "Zr", "Zr", "Zr", "Zr", "Zr", "Zr", "Zr", "N", "N", "N", "N", "N", "N", "N", "N", "N", "Zr", "Zr", "Zr", "Zr", "Zr", "Zr", "Zr", "Zr", "Zr", "N", "N", "N", "N", "N", "N", "N", "N", "N", "Zr", "Zr", "Zr", "Zr", "Zr", "Zr", "Zr", "Zr", "Zr", "N", "N", "N", "N", "N", "N", "N", "N", "N", "Rh", "Rh", "Rh", "Rh", "Rh", "Rh", "Rh", "Rh", "Rh", "Rh", "Rh", "Rh", "Rh", "Rh", "Rh", "Rh", "Rh", "Rh", "Rh", "Rh", "Rh", "Rh", "Rh", "Rh", "Rh", "Rh", "Rh", "Rh", "Rh", "Rh", "Rh", "Rh", "Rh", "Rh", "Rh", "Rh", "Rh", "Rh", "Rh", "Rh", "Rh", "Rh", "Rh", "Rh", "Rh", "Rh", "Rh", "Rh", "Rh", "Rh", "Rh", "Rh"], "positions_angstrom": [[1.618, 1.618, 5.649], [1.618, 4.854, 5.649], [1.618, 8.091, 5.649], [4.855, 1.618, 5.649], [4.855, 4.854, 5.649], [4.855, 8.091, 5.649], [8.091, 1.618, 5.649], [8.091, 4.854, 5.649], [8.091, 8.091, 5.649], [0.0, 3.236, 5.5], [0.0, 6.472, 5.5], [0.0, 9.709, 5.5], [3.237, 3.236, 5.5], [3.237, 6.472, 5.5], [3.237, 9.709, 5.5], [6.473, 3.236, 5.5], [6.473, 6.472, 5.5], [6.473, 9.709, 5.5], [0.0, 0.0, 7.828], [0.0, 3.236, 7.828], [0.0, 6.473, 7.828], [3.236, 0.0, 7.828], [3.236, 3.236, 7.828], [3.236, 6.473, 7.828], [6.473, 0.0, 7.828], [6.473, 3.236, 7.828], [6.473, 6.473, 7.828], [1.618, 1.618, 7.828], [1.618, 4.855, 7.828], [1.618, 8.091, 7.828], [4.855, 1.618, 7.828], [4.855, 4.855, 7.828], [4.855, 8.091, 7.828], [8.091, 1.618, 7.828], [8.091, 4.855, 7.828], [8.091, 8.091, 7.828], [1.619, 1.621, 10.138], [1.616, 4.855, 10.138], [1.628, 8.09, 10.113], [4.854, 1.61, 10.113], [4.856, 4.864, 10.113], [4.856, 8.092, 10.117], [8.094, 1.618, 10.138], [8.092, 4.853, 10.138], [8.083, 8.093, 10.114], [0.003, 3.237, 10.231], [0.002, 6.463, 10.209], [0.004, 0.011, 10.211], [3.229, 3.238, 10.209], [3.238, 6.466, 10.211], [3.232, 0.002, 10.211], [6.486, 3.236, 10.21], [6.484, 6.472, 10.212], [6.478, 0.008, 10.212], [-0.033, 9.661, 12.597], [-0.003, 3.233, 12.653], [0.042, 6.517, 12.596], [3.221, 9.642, 12.659], [3.282, 3.199, 12.599], [3.308, 6.453, 12.656], [6.407, 9.731, 12.662], [6.424, 3.274, 12.594], [6.498, 6.542, 12.658], [1.619, 1.611, 12.418], [1.627, 4.854, 12.415], [1.612, 8.077, 12.266], [4.842, 1.626, 12.264], [4.869, 4.846, 12.266], [4.858, 8.09, 12.256], [8.086, 1.617, 12.416], [8.093, 4.861, 12.412], [8.104, 8.1, 12.265], [3.009, 7.705, 15.006], [4.495, 9.943, 15.004], [2.182, 1.713, 14.607], [3.768, 3.966, 15.029], [5.246, 6.219, 15.004], [6.733, 8.456, 15.003], [8.21, 10.776, 14.605], [5.972, 2.487, 15.027], [7.573, 4.738, 14.594], [8.984, 6.983, 15.029], [0.756, 9.187, 15.027], [9.73, 3.225, 15.135], [1.527, 5.39, 14.597], [1.148, 7.297, 16.802], [2.618, 9.612, 16.836], [0.386, 1.338, 16.817], [1.905, 3.6, 16.817], [3.339, 5.832, 16.836], [4.871, 8.081, 16.806], [6.4, 10.333, 16.835], [4.085, 2.093, 16.802], [5.652, 4.36, 16.806], [7.12, 6.549, 16.834], [8.591, 8.867, 16.805], [7.836, 2.858, 16.814], [9.352, 5.116, 16.815], [3.003, 7.708, 18.699], [4.496, 9.949, 18.699], [2.256, 1.733, 18.699], [3.75, 3.974, 18.699], [5.243, 6.215, 18.699], [6.737, 8.455, 18.699], [8.231, 10.696, 18.699], [5.99, 2.48, 18.699], [7.484, 4.721, 18.699], [8.978, 6.962, 18.699], [0.762, 9.202, 18.699], [9.725, 3.227, 18.699], [1.509, 5.468, 18.699], [1.136, 7.335, 20.593], [2.629, 9.576, 20.593], [0.389, 1.36, 20.593], [1.882, 3.601, 20.593], [3.376, 5.841, 20.593], [4.87, 8.082, 20.593], [6.364, 10.323, 20.593], [4.123, 2.107, 20.593], [5.617, 4.348, 20.593], [7.111, 6.588, 20.593], [8.604, 8.829, 20.593], [7.858, 2.854, 20.593], [9.351, 5.094, 20.593]]}, "structure_relaxed_by_DFT": {"cell_angstrom": [[9.71, 0.0, 0.0], [0.0, 9.71, 0.0], [0.0, 0.0, 26.093]], "elements": ["Zr", "Zr", "Zr", "Zr", "Zr", "Zr", "Zr", "Zr", "Zr", "N", "N", "N", "N", "N", "N", "N", "N", "N", "Zr", "Zr", "Zr", "Zr", "Zr", "Zr", "Zr", "Zr", "Zr", "N", "N", "N", "N", "N", "N", "N", "N", "N", "Zr", "Zr", "Zr", "Zr", "Zr", "Zr", "Zr", "Zr", "Zr", "N", "N", "N", "N", "N", "N", "N", "N", "N", "Zr", "Zr", "Zr", "Zr", "Zr", "Zr", "Zr", "Zr", "Zr", "N", "N", "N", "N", "N", "N", "N", "N", "N", "Rh", "Rh", "Rh", "Rh", "Rh", "Rh", "Rh", "Rh", "Rh", "Rh", "Rh", "Rh", "Rh", "Rh", "Rh", "Rh", "Rh", "Rh", "Rh", "Rh", "Rh", "Rh", "Rh", "Rh", "Rh", "Rh", "Rh", "Rh", "Rh", "Rh", "Rh", "Rh", "Rh", "Rh", "Rh", "Rh", "Rh", "Rh", "Rh", "Rh", "Rh", "Rh", "Rh", "Rh", "Rh", "Rh", "Rh", "Rh", "Rh", "Rh", "Rh", "Rh"], "positions_angstrom": [[1.618, 1.618, 5.649], [1.618, 4.854, 5.649], [1.618, 8.091, 5.649], [4.855, 1.618, 5.649], [4.855, 4.854, 5.649], [4.855, 8.091, 5.649], [8.091, 1.618, 5.649], [8.091, 4.854, 5.649], [8.091, 8.091, 5.649], [0.0, 3.236, 5.5], [0.0, 6.472, 5.5], [0.0, 9.709, 5.5], [3.237, 3.236, 5.5], [3.237, 6.472, 5.5], [3.237, 9.709, 5.5], [6.473, 3.236, 5.5], [6.473, 6.472, 5.5], [6.473, 9.709, 5.5], [0.0, 0.0, 7.828], [0.0, 3.236, 7.828], [0.0, 6.473, 7.828], [3.236, 0.0, 7.828], [3.236, 3.236, 7.828], [3.236, 6.473, 7.828], [6.473, 0.0, 7.828], [6.473, 3.236, 7.828], [6.473, 6.473, 7.828], [1.618, 1.618, 7.828], [1.618, 4.855, 7.828], [1.618, 8.091, 7.828], [4.855, 1.618, 7.828], [4.855, 4.855, 7.828], [4.855, 8.091, 7.828], [8.091, 1.618, 7.828], [8.091, 4.855, 7.828], [8.091, 8.091, 7.828], [1.624, 1.616, 10.136], [1.619, 4.86, 10.135], [1.628, 8.09, 10.113], [4.854, 1.608, 10.114], [4.856, 4.864, 10.113], [4.855, 8.091, 10.122], [8.09, 1.612, 10.135], [8.086, 4.856, 10.135], [8.082, 8.092, 10.113], [-0.0, 3.236, 10.214], [-0.002, 6.464, 10.192], [0.002, 0.008, 10.192], [3.228, 3.238, 10.192], [3.236, 6.464, 10.186], [3.228, 0.0, 10.186], [6.481, 3.234, 10.192], [6.482, 6.472, 10.186], [6.474, 0.008, 10.186], [-0.024, 9.667, 12.587], [-0.003, 3.236, 12.616], [0.027, 6.515, 12.587], [3.222, 9.65, 12.668], [3.276, 3.21, 12.587], [3.296, 6.458, 12.665], [6.415, 9.724, 12.668], [6.428, 3.261, 12.587], [6.489, 6.532, 12.665], [1.621, 1.612, 12.384], [1.624, 4.857, 12.383], [1.62, 8.071, 12.229], [4.835, 1.618, 12.229], [4.873, 4.855, 12.23], [4.856, 8.091, 12.219], [8.085, 1.614, 12.384], [8.087, 4.86, 12.382], [8.091, 8.109, 12.229], [3.009, 7.725, 14.99], [4.506, 9.939, 14.99], [2.188, 1.73, 14.556], [3.755, 3.976, 15.005], [5.226, 6.229, 14.989], [6.719, 8.444, 14.989], [8.215, 10.766, 14.552], [5.973, 2.488, 15.006], [7.549, 4.732, 14.544], [8.976, 6.978, 15.007], [0.753, 9.195, 15.003], [9.722, 3.228, 15.104], [1.507, 5.406, 14.547], [1.141, 7.295, 16.777], [2.609, 9.623, 16.797], [0.383, 1.349, 16.785], [1.89, 3.604, 16.786], [3.326, 5.83, 16.796], [4.865, 8.085, 16.794], [6.403, 10.34, 16.797], [4.074, 2.098, 16.776], [5.654, 4.361, 16.778], [7.12, 6.546, 16.796], [8.588, 8.875, 16.778], [7.839, 2.858, 16.784], [9.347, 5.11, 16.784], [2.998, 7.711, 18.668], [4.491, 9.952, 18.668], [2.251, 1.736, 18.668], [3.744, 3.977, 18.668], [5.238, 6.218, 18.668], [6.732, 8.458, 18.668], [8.226, 10.699, 18.668], [5.985, 2.483, 18.668], [7.479, 4.724, 18.668], [8.973, 6.964, 18.668], [0.757, 9.205, 18.668], [9.72, 3.23, 18.668], [1.504, 5.471, 18.668], [1.13, 7.338, 20.562], [2.624, 9.578, 20.562], [0.383, 1.363, 20.562], [1.877, 3.603, 20.562], [3.371, 5.844, 20.562], [4.865, 8.085, 20.562], [6.358, 10.325, 20.562], [4.118, 2.11, 20.562], [5.612, 4.35, 20.562], [7.105, 6.591, 20.562], [8.599, 8.832, 20.562], [7.852, 2.856, 20.562], [9.346, 5.097, 20.562]]}, "notes_on_the_results": {"warnings": ["The ceramic's top, from which the height is taken, is at its highest Zr, and 0.22 Å above the bare face's. Of the atoms in its outer 1 Å, 9 of 9 Zr have risen by 0.28 to 0.36 Å and 5 of 9 N have sunk by 0.21 to 0.22 Å. The rest have kept their heights within 0.1 Å.", "The ceramic itself would cleave for less than the work of adhesion, at 3.85 J/m²."]}, "run_times": ["search of a film's placings with PET-MAD (124 atoms): 55 s on 16 vCPUs (AMD EPYC).", "r²SCAN+rVV10 relaxation of a slab, 5 runs (52 to 124 atoms): 32 to 541 s each on 16 vCPUs (AMD EPYC, Intel Xeon)."]}